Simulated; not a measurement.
{"formula": "YAlTeO6", "space_group": "P-31c", "property": "point defect", "of": {"defect": "Al vacancy"}, "method": {"name": "HSE06 supercell at one k-point, with the atoms held where r²SCAN left them after a search in PBEsol, and corrected for its size", "program": "VASP 6.6.1, with our DFT code for the band gap and the permittivities, and pydefect 0.10.1 for the correction", "known_error": "This sort of defect wasn't checked systematically, but donors' levels deeper than 0.1 eV were 0.3 eV from measured ones on average, and anion vacancies' 0.5 eV; it binds localised holes less deeply than our study in r²SCAN, by up to 2 eV in the widest gaps."}, "notes": ["Charges from +3 to −3 were calculated, in a supercell of 72 atoms whose images lie 9.8 Å apart. There, at one mean-value k-point, away from Γ, VASP relaxed 36 defect structures with PBEsol, and then, with r²SCAN, the best at each charge that the defect held. A relaxation stops, often at its first step in the second functional, once it is predicted to gain under 4 meV more in the first or 8 meV in the second, and that gain is counted. One that runs out of steps may have up to 50 meV left. The size correction (after Kumagai and Oba) uses a static permittivity of 11.0 to 12.0 by axis.", "VASP then ran HSE06 on six of the defect's structures and on the perfect cell, with the atoms held. Those are the states that were stable in r²SCAN or might become so, and the hybrid hasn't tested any other charge. The valence-band top is the perfect cell's highest level, moved by r²SCAN's step from its k-point to the true top, and the gap of 5.6 eV is HSE06's by our DFT code. These values leave out spin–orbit coupling, which hardly changes the ground state's gap.", "At a charge of −1 or above, the vacancy's holes can bond the anions around it in many ways. So further starting structures brought those anions together, or moved one towards the empty site. The most promising new structures, if any, were also relaxed in r²SCAN, and count where it finds them clearly lower. A still lower one isn't ruled out.", "Only the nearest neighbours are listed, so longer bonds may be left out.", "The remaining notes are on the crystal's structure and ground state.", "The gap in r²SCAN is typically 20 to 30% too narrow, by our tests."], "caution": "Some of these results are doubtful; see the notes after them.", "structure": {"cell": {"a": 5.017, "c": 9.79}, "sites": [["Y", "2b", 0, 0, 0], ["Al", "2c", "1/3", "2/3", 0.25], ["Te", "2d", "2/3", "1/3", 0.25], ["O", "12i", 0.002, 0.3666, 0.1421]], "relaxed_in": "r²SCAN", "starting_structure": "a calculated one from the Alexandria database"}, "values": {"host_band_gap_eV": 5.64, "stable_charges": null, "transition_levels": [{"charges": "+2/+1", "above_valence_band_eV": null, "below_conduction_band_eV": null}, {"charges": "+1/-1", "above_valence_band_eV": null, "below_conduction_band_eV": null}, {"charges": "-1/-3", "above_valence_band_eV": 2.3, "below_conduction_band_eV": 3.34}]}, "ground_state": {"method": "r²SCAN", "program": "our DFT code", "energy_above_hull_meV_per_atom": 0, "magnetic_order": "none"}, "notes_on_the_results": {"notes": ["As the Fermi level rises through the gap, the defect's charge seems to go from +2 to +1, then −1, then −3. (+2/+1) isn't settled, and came out 1.15 eV above the valence-band top and 4.49 eV below the conduction-band bottom. (+1/−1) isn't settled: at a charge of 0, its hole might trap itself in so polar a crystal, and no distortion that would trap it was calculated. Whatever that state's energy, the charges +1 and −1 cross 1.71 eV above the valence-band top and 3.93 eV below the conduction-band bottom, so the acceptor level is at least that deep. The charge of +1 may not be stable at all, since the state at a charge of 0 may lie lower. (−1/−3) lies 2.30 eV above the valence-band top and 3.34 eV below the conduction-band bottom. It takes more than one electron at once (negative U), and there the charge −2 lies 0.17 eV higher.", "Counting from the valence-band top, the study from r²SCAN's energies, in the same gap, has (+2/+1) at 1.19 eV; (+1/−1) unsettled at 1.69 eV; (−1/−2) unsettled at 1.93 eV; (−2/−3) at 2.60 eV. That study's energy at a charge of −2 isn't plain r²SCAN's, whose self-interaction tends to spread a carrier. The trapped hole's energy is taken from its orbital, as calculated in the same structure without that carrier. Not all of that study's levels are settled.", "At a charge of −3, its 6 nearest O (at first 1.91 Å away) move about 0.2 Å outwards. At a charge of −1, its 6 nearest O (at first 1.91 Å away) move by up to 0.3 Å outwards and 0.2 Å inwards, and two O have formed a bond of 1.48 Å. At a charge of +1, one O atom nearby moves 1.6 Å, into the empty site, and then has 2 O at 1.43 to 1.53 Å. At a charge of +2, with one unpaired electron and 93% of the atoms' spin on three O, one O atom nearby moves 1.7 Å, and then has 2 O at 1.36 Å.", "At a charge of +2, HSE06 leaves a force of 1.7 eV/Å, net of any in the perfect cell, on an atom, so that state might gain up to some tenths of an eV by relaxing. With self-interaction taken out, the study in r²SCAN traps a hole 2.60 eV from the valence-band top, at a charge of −2. Methods can differ by half an eV or more on such a carrier, even on one structure.", "The study in r²SCAN has these doubts, which the hybrid hasn't tested. With the Fermi level at the valence-band top, Te on Al's site and a distant vacancy of Te together cost 4.1 eV less, so there this vacancy may turn into such a pair.", "HSE06 often makes so wide a gap too narrow, by a few tenths of an eV or, in the widest, by over 2 eV, so levels may lie further from one edge or both than is given, and one just inside the true gap may be missed."]}, "run_times": {"this_property": ["Our DFT code, r²SCAN single point (18 atoms, 48 k-points): 6 s on 4 vCPUs (Intel Xeon 6975P-C).", "Our DFT code, HSE06 single point with band energies (18 atoms, 32 k-points, bands at 1 k-point): 27 s on 16 vCPUs (AMD EPYC).", "Our DFT code, r²SCAN single point with band energies (18 atoms, 108 k-points, bands at 4 k-points): 12 s on 4 vCPUs (Intel Xeon 6975P-C).", "Our DFT code, r²SCAN DFPT Γ-point phonons, permittivity and Born charges with their ground state (18 atoms, 48 k-points, further k-points of its own for the field's response): 51 s on 4 vCPUs (AMD EPYC 9R45).", "pydefect, finite-size charge corrections, 53 runs: 2 to 5 s each on 4 vCPUs, summing to 2.2 min.", "Its runs, timed or not, include those on the perfect crystal, and the semilocal search for the defect's structures."]}}